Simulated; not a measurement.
{"formula": "BaCrF4", "space_group": "I4/mcm", "property": "effective masses", "method": {"name": "r²SCAN+U without spin–orbit coupling or phonons, as the bare bands' conductivity masses, averaged over each edge's carriers at 300 K", "program": "The DFT code and BoltzTraP2 26.3.1"}, "notes": ["A carrier's mass is the harmonic mean over directions.", "The distance to the next band is the least at one k-point, among the states within 0.1 eV of the edge.", "A density-of-states mass is that of one band with both spins which would hold as many carriers.", "The moments are held in their order, which a real crystal may have lost at 300 K. Another order, even of nearly the same energy, can halve or double a heavy mass.", "Values are capped at 50 mₑ. A heavier mass is only rough, and the interpolation's noise can make it far too light.", "These masses can depend strongly on the U, and with the same U two codes differed by a quarter in one of our tests. Real carriers in such a crystal may hop as small polarons, which are left out.", "Coordinates of k are in the reciprocal axes of the conventional cell.", "The remaining notes are on the crystal's structure and ground state.", "In our tests on five chlorides and bromides, the gap in r²SCAN with a U was up to 1.5 eV too narrow. We have tested no fluoride, whose gap may be several eV too narrow.", "r²SCAN+U can choose the wrong magnetic order, or give one to a crystal that really has none."], "caution": "Some of these results are doubtful; see the notes after them.", "structure": {"cell": {"a": 6.016, "c": 11.216}, "sites": [["Ba", "4a", 0, 0, 0.25], ["Cr", "4d", 0, 0.5, 0], ["F", "16l", 0.1654, 0.6654, 0.122]], "relaxed_in": "r²SCAN+U (U = 1 eV on Cr)", "starting_structure": "a guess, made by putting other elements into another crystal's structure, and relaxing or resizing it with learned potentials"}, "values": {"electron_mass_mₑ": 0.74, "electron_masses_by_direction_mₑ": {"in the ab plane": 0.73, "along c": 0.74}, "electron_density_of_states_mass_mₑ": 0.45, "effective_density_of_conduction_states_at_300_K_per_cm3": 7.7e+18, "conduction_bottom_at": "Γ", "distance_to_the_next_conduction_band_of_its_spin_eV": 1.7, "distance_to_the_conduction_bottom_of_the_other_spin_eV": 0.22, "hole_mass_mₑ": 21, "hole_masses_by_direction_mₑ": {"in the ab plane": 15, "along c": "over 50"}, "hole_density_of_states_mass_mₑ": 17, "effective_density_of_valence_states_at_300_K_per_cm3": 1.7e+21, "valence_top_at": "zone-boundary point k = (0.5, 0.5, 0)", "distance_to_the_next_valence_band_of_its_spin_eV": 0.0, "distance_to_the_valence_top_of_the_other_spin_eV": "over 3"}, "ground_state": {"method": "r²SCAN+U", "program": "dft", "energy_above_hull_meV_per_atom": 50, "magnetic_order": "ferromagnetic", "kind_of_order_is_decided_in_this_method": false}, "notes_on_the_results": {"notes": ["Holes, whose edge lies at the zone-boundary point k = (0.5, 0.5, 0): 14.7 mₑ in the ab plane and 150 along c, with a harmonic mean of 21.0. Their density-of-states mass, that of one band with both spins which would hold as many carriers as all their valleys do, is 16.7 mₑ. At the edge's own wavevector, the next band of its spin lies 0.04 eV lower. Among the states within 0.1 eV of the edge, that vertical distance falls to zero. The other spin's edge lies about 3.67 eV lower.", "The remaining notes are on the crystal's structure and ground state.", "The lowest calculated mixture of competing phases rests on the fitted energy of Cr, with which that metal's compounds are usually off by 0.1 eV for each of its atoms, and seldom by over 0.3. Alloys and other metal-rich compounds of Cr are left out in r²SCAN+U, and one of them might lower the mixture.", "The magnetic order is undecided, since the lowest states are too close to rank with confidence.", "The gap depends on the order: in r²SCAN+U and on the same k-points, another state, with opposed spins and no net moment, has a gap that is 0.21 eV wider."], "on_the_method": {"known_error": "We have no test on magnets or on bands as narrow as its holes', whose masses depend strongly on the functional and the U, and whose real carriers often hop as small polarons."}}, "run_times": {"this_property": ["r²SCAN+U single point with band energies, 5 runs (12 atoms, 6×6×6 k-mesh, spin-polarised): from 13 s (bands at 30 k-points) to 91 s (bands at 320 k-points) on 16 vCPUs (AMD EPYC), summing to 2.8 min.", "BoltzTraP2, band interpolation and Boltzmann transport (12 atoms, 11 bands, 198 irreducible k-points): 5 s on 4 vCPUs (AMD EPYC).", "Together these used 45 vCPU-minutes."]}}